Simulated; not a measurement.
{"formula": "Fe2Pd6Ge", "space_group": "Fmmm", "property": "relaxed structure and formation energy", "method": {"name": "r²SCAN", "program": "dft", "known_error": "On magnetic metals in our tests, it missed measured formation enthalpies by 0.08 eV per atom and volumes by 2% on average. Its competing phases and elements may have used any of our builds. Put on one zero, their energies agreed within 0.13 meV per atom in nine of ten, but about one magnetic run in fifty ended in another state."}, "notes": ["A learned potential took the relaxation's first steps, and DFT finished it. No distortion of lower symmetry was looked for, except any that an order of spins or orbitals brings, so the crystal may be unstable against one.", "The hull is built from a list of measured and predicted phases of these elements, in the same method. Most of those were relaxed by a learned potential and then loosely by DFT, which in a few left the potential's cell as it was.", "In our tests the cohesive energies of 22 transition metals missed by 0.4 eV per atom on average, and a compound carries its elements' errors in proportion.", "The states at the Fermi level are averaged over about 0.1 eV.", "A label such as Pd1 counts that element's sites, in the structure's order.", "Our list of phases has no other structure of this formula, so none was compared.", "r²SCAN puts the magnetic metals Cr, Fe and Co too low in energy beside many of their compounds, so one that has been made can seem unstable, most of all where that element is among its competing phases. In our tests, the formation energies of CoSb, Co₂P, Zr₂Co, HfCo₂, FeGe, FeSi and Cr₃Si lay about 0.1 to 0.2 eV per atom above measured ones, but those of Pt's alloys with Cr or Fe (CrPt₃, FePt, FePt₃ and Fe₃Pt) lay about as far below.", "r²SCAN can give a metal moments that are too large, or that the real one lacks, and can choose the wrong order."], "caution": "Some of these results are doubtful; see the notes after them.", "values": {"formation_energy_eV_per_atom": -0.241, "energy_above_hull_meV_per_atom": 40, "cohesive_energy_eV_per_atom": 4.44, "band_gap_eV": 0.0, "states_at_fermi_level_per_eV_per_atom": 0.46, "unenhanced_sommerfeld_coefficient_mJ_per_K2_per_mol_of_atoms": 1.08, "density_g_per_cm3": 10.5, "volume_Å3_per_atom": 14.46, "magnetic_order": "ferromagnetic", "kind_of_order_is_decided_in_this_method": true, "net_moment_μB_per_formula_unit": 7.8, "dimensions_of_bonding": 3, "is_polar": false, "nearest_neighbours_Å": {"Fe–Pd": 2.56, "Pd–Ge": 2.57}, "neighbours": {"Fe": "8 Pd (2 at 2.56, 4 at 2.58 and 2 at 2.59 Å), 2 Fe at 2.96 Å and 2 Ge at 3.02 Å", "Pd1": "2 Ge at 2.57 Å, 2 Fe at 2.59 Å and 9 Pd at 2.84 to 2.99 Å", "Pd2": "3 Fe (1 at 2.56 and 2 at 2.58 Å), 1 Ge at 2.57 Å and 9 Pd at 2.84 to 3.01 Å", "Ge": "8 Pd at 2.57 Å and 4 Fe at 3.02 Å"}, "lowest_mixture_of_other_formulas": [{"formula": "FePd2", "space_group": "I4/mmm", "share_of_atoms": 0.667, "formation_energy_eV_per_atom": -0.161, "structure_is_from": "Alexandria"}, {"formula": "Pd2Ge", "space_group": "P-62m", "share_of_atoms": 0.333, "formation_energy_eV_per_atom": -0.522, "structure_is_from": "the Materials Project"}], "energy_above_that_mixture_meV_per_atom": 40}, "structure": {"cell": {"a": 4.238, "b": 9.666, "c": 12.71}, "sites": [["Fe", "8i", 0, 0, 0.3311], ["Pd", "8h", 0, 0.3499, 0], ["Pd", "16m", 0, 0.1526, 0.166], ["Ge", "4a", 0, 0, 0]], "relaxed_in": "r²SCAN", "before_relaxation": {"source": "a calculated one from the Alexandria database", "space_group": "Fmmm", "cell": {"a": 3.994, "b": 10.955, "c": 12.061}, "sites": [["Fe", "8i", 0, 0, 0.3223], ["Pd", "8h", 0, 0.3496, 0], ["Pd", "16m", 0, 0.1586, 0.165], ["Ge", "4a", 0, 0, 0]]}}, "notes_on_the_results": {"notes": ["The crystal's relaxation moved far from the starting structure.", "The formation energy is relative to ferromagnetic bcc Fe, fcc Pd (ferromagnetic in r²SCAN, unlike the real metal; the moments lower that metal by about 10 meV per Pd atom) and diamond Ge."]}, "run_times": {"relaxation_and_ground_state": ["The learned potential PET-OMat, first guess at the structure, which DFT may not use (9 atoms): 12 s on 4 vCPUs (AMD EPYC).", "r²SCAN single point, 9 runs (9 atoms): from 11 s (81 k-points, spin-polarised) to 27 s (375 k-points, spin-polarised, light settings) on 4 vCPUs (AMD EPYC), summing to 2.6 min.", "r²SCAN single point, 22 runs (spin-polarised): from 11 s (18 atoms, 180 k-points, light settings) to 34 s (18 atoms, 324 k-points) on 16 vCPUs (AMD EPYC), summing to 6.6 min.", "r²SCAN relaxation, 10 runs (spin-polarised): from 18 s (9 atoms, 324 k-points, 6 steps) to 58 s (18 atoms, 180 k-points, 9 steps) on 16 vCPUs (AMD EPYC), summing to 5.1 min.", "r²SCAN single point, 2 runs (9 atoms, 375 k-points, spin-polarised, light settings): 87 s to 1.9 min each on 4 vCPUs (AMD EPYC).", "r²SCAN single point with band energies (9 atoms, 648 k-points, bands at 313 k-points, spin-polarised): 39 s on 16 vCPUs (AMD EPYC).", "Together these used 3.7 vCPU-hours."]}}